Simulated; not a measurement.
{"formula": "In2GaI8", "space_group": "C2/m", "property": "relaxed structure and formation energy", "method": {"name": "r²SCAN+rVV10", "program": "dft", "known_error": "On crystals of molecules or chains in our tests, it missed measured formation enthalpies by 0.07 eV per atom and volumes by 3% on average. Its competing phases and elements may have used any of our builds. Put on one zero, their energies agreed within 0.13 meV per atom in nine of ten, but about one magnetic run in fifty ended in another state."}, "notes": ["A learned potential took the relaxation's first steps, and DFT finished it. No distortion of lower symmetry was looked for, except any that an order of spins or orbitals brings, so the crystal may be unstable against one.", "The values with spin–orbit coupling rest on a further run, with no atom moved and the spins started along c. All the others leave it out.", "The hull is built from a list of measured and predicted phases of these elements, in the same method. Most of those were relaxed by a learned potential and then loosely by DFT, which in a few left the potential's cell as it was.", "A label such as I1 counts that element's sites, in the structure's order.", "The formation energy is relative to fcc In, α-Ga and solid I₂.", "Our list of phases has no other structure of this formula, so none was compared.", "Its gap is called direct or indirect in the zone of the magnetic cell, which is twice as large as the crystal's primitive cell and folds its bands.", "r²SCAN+rVV10 can choose the wrong magnetic order, or give one to a crystal that really has none."], "caution": "Some of these results are doubtful; see the notes after them.", "values": {"formation_energy_eV_per_atom": -0.501, "energy_above_hull_meV_per_atom": 86, "cohesive_energy_eV_per_atom": 2.31, "band_gap_eV": 0.25, "gap_is_direct": false, "least_direct_gap_eV": 0.39, "density_g_per_cm3": 4.85, "volume_Å3_per_atom": 40.91, "magnetic_order": "antiferromagnetic", "kind_of_order_is_decided_in_this_method": true, "net_moment_μB_per_formula_unit": 0.0, "formation_energy_with_spin_orbit_eV_per_atom": -0.493, "band_gap_with_spin_orbit_eV": 0.23, "dimensions_of_bonding": 1, "is_polar": false, "nearest_neighbours_Å": {"In–I": 2.69, "Ga–I": 2.96}, "neighbours": {"In": "4 I (1 at 2.69, 1 at 2.74 and 2 at 2.77 Å) [InI₄ tetrahedron, angles 99 to 113°]", "Ga": "6 I (4 at 2.96 and 2 at 3.03 Å) [GaI₆ octahedron, angles 87 to 93°]", "I1": "1 In at 2.74 Å and 1 Ga at 3.03 Å (In–I–Ga 119°)", "I2": "1 In at 2.69 Å", "I3": "1 In at 2.77 Å and 1 Ga at 2.96 Å (In–I–Ga 84°)"}, "shortest_distances_of_other_pairs_Å": {"In–Ga": 3.83}, "lowest_mixture_of_other_formulas": [{"formula": "InI3", "space_group": "C2/m", "share_of_atoms": 0.545, "formation_energy_eV_per_atom": -0.614, "structure_is_by_analogy": true}, {"formula": "InGaI4", "space_group": "P2_1/c", "share_of_atoms": 0.273, "formation_energy_eV_per_atom": -0.562, "structure_is_by_analogy": true}, {"formula": "GaI3", "space_group": "P2_1/c", "share_of_atoms": 0.182, "formation_energy_eV_per_atom": -0.543, "structure_is_from": "the Materials Project"}], "energy_above_that_mixture_meV_per_atom": 86}, "structure": {"cell": {"a": 14.93, "b": 8.585, "c": 7.023, "beta": 91.06}, "sites": [["In", "4i", 0.1745, 0, 0.608], ["Ga", "2a", 0, 0, 0], ["I", "4i", 0.1767, 0, 0.2181], ["I", "4i", 0.3459, 0, 0.7317], ["I", "8j", 0.0773, 0.245, 0.7572]], "relaxed_in": "r²SCAN+rVV10", "before_relaxation": {"source": "a calculated one from the Alexandria database", "space_group": "C2/m", "cell": {"a": 13.744, "b": 11.217, "c": 7.231, "beta": 96.06}, "sites": [["In", "4i", 0.1997, 0, 0.6507], ["Ga", "2a", 0, 0, 0], ["I", "4i", 0.1901, 0, 0.2639], ["I", "4i", 0.3919, 0, 0.781], ["I", "8j", 0.0935, 0.1897, 0.7809]]}}, "notes_on_the_results": {"notes": ["The crystal's relaxation moved far from the starting structure.", "Through its 4 I, In shares an edge with 1 Ga, and a corner with 1 Ga. Through its 6 I, Ga shares edges with 2 In, and corners with 2 In.", "The strongest bonds, judged by their lengths, form chains, and the shortest contact between those is I–I at 4.09 Å.", "Spin–orbit coupling changes the gap by at most a third, and on average narrows the direct gaps by under a third of the least one, so the bands are taken not to be inverted by it. Its band edges weren't searched for again with spin–orbit coupling, so its gap with that may be too wide.", "In r²SCAN+rVV10, a gap as narrow as this crystal's is often half the real one, or less."]}, "run_times": {"relaxation_and_ground_state": ["The learned potential PET-MAD, first guess at the structure, which DFT may not use (11 atoms): 9 s on 4 vCPUs (AMD EPYC).", "r²SCAN+rVV10 single point, 2 runs (11 atoms): 13 s (48 k-points, light settings) and 20 s (24 k-points, spin-polarised) on 4 vCPUs (Intel Xeon).", "r²SCAN+rVV10 single point, 14 runs (spin-polarised, light settings): from 6 s to 29 s (both of those: 11 atoms, 48 k-points) on 16 vCPUs, summing to 3.1 min.", "r²SCAN+rVV10 relaxation, 4 runs (spin-polarised): from 53 s (11 atoms, 192 k-points, 2 steps) to 92 s (11 atoms, 90 k-points, 11 steps) on 16 vCPUs (Intel Xeon), summing to 4.9 min.", "r²SCAN+rVV10 single point with band energies, 3 runs (22 atoms, spin-polarised): from 28 s (18 k-points, bands at 11 k-points) to 3.3 min (96 k-points, bands at 65 k-points) on 16 vCPUs (Intel Xeon), summing to 5.9 min.", "r²SCAN+rVV10+SOC single point with band energies (22 atoms, 18 k-points, bands at 11 k-points): 45 s on 16 vCPUs (AMD EPYC).", "Together these used 3.9 vCPU-hours."]}}